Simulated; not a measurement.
{"material": "amorphous Al₀.₈Zr₀.₂O₁.₁₆N₀.₂₉ on 4H-SiC", "family": "amorphous insulators on GaN and silicon carbide", "design": {"channel": "4H-SiC", "host": "Al", "guest": "Zr", "share": 0.2, "nitrogen": 0.2}, "what": "one periodic stack of amorphous Al₀.₈Zr₀.₂O₁.₁₆N₀.₂₉ and 4H-SiC(0001), with two interfaces", "formula": "Al37Zr9C120H24N15O63Si120", "method": "Quenched from the melt with the learned potential PET-MAD, and partly relaxed in r²SCAN with the channel's inner planes held. The barriers use this stack's line-up, HSE06 edges for the channel, and dielectric-dependent PBE0 edges for the vibrating glass. The channel is two mirrored halves, whose backs are capped with hydrogen and face each other across a gap.", "check_against_measurements": {"summary": "Barriers for holes were compared with 18 photoemission values from three groups, mostly of simple oxides on GaN. A change of insulator within one group's values was 0.63 eV off, against 1.03 eV for predicting no change, but among the metal oxides alone it was hardly better than predicting no change. Barriers for electrons failed the same check (1.6 eV off, no better than no change), and oxynitrides, the interface's own dipole and the other properties are unchecked.", "properties": {"barrier for holes": {"bar": "missed, with an error in a change of 0.63 eV, where 0.5 was allowed and predicting no change gives 1.03", "least_change_taken_as_resolved": "0.65 eV"}}, "failed": {"barrier for electrons": "an error in a change of 1.63 eV, against a bar of 0.50 and 1.60 for predicting no change"}}, "known_limit": "Against 12 measured cases on GaN and SiC, ten of this method's conduction edges were within about 0.8 eV, as often high as low. MgO's was about 3 eV too low, and that of an oxide of Al and Ti 1.5 eV too high. So a change in the barrier for electrons between insulators was no better than predicting none.", "caveats": ["By our own rule, a cell is partly crystallised if its cations' strongest Bragg peak is over half a perfect crystal's. Glassy ones have 0.15 to 0.4 of it, and some lie between.", "The hybrid's gaps of these glasses can miss those of real films by about 2 eV either way. Silica's is 9.9 eV against a measured 8.9 (Afanas'ev and Stesmans, 2000), and MgO's barriers on GaN are 2.3 eV for holes and 0.1 for electrons, against a measured 1.2 and 2.8 (Supardan and colleagues, 2019)."], "against_photoemission": "This very pair wasn't compared. In the check's Al₂O₃ on 4H-SiC, the insulator's conduction edge over the channel's valence edge is 0.82 eV below one group's measured value, and the barrier for holes is 0.71 eV above one group's measured value. Nitrogen moves the valence edge, and this design may miss by another amount.", "quench_ps": 13.8, "partly_crystallised": false, "strongest_bragg_peak_of_the_cations": 0.157, "barriers_ev": {"electrons": 1.095, "holes": 1.357}, "r2scan_gap_at_one_k_point_ev": 2.665, "largest_force_left_ev_angstrom": 0.096, "structure_from_learned_potential": {"lattice_angstrom": [[9.228, 5.328, 0.0], [-9.228, 5.328, 0.0], [0.0, 0.0, 44.923]], "sites_fractional": [["Si", 0.9991, 0.5059, 0.6113], ["Si", 0.1733, 0.842, 0.6108], ["Si", 0.0028, 0.0062, 0.6095], ["Si", 0.1656, 0.3417, 0.6098], ["Si", 0.3358, 0.6785, 0.61], ["Si", 0.3351, 0.177, 0.6085], ["Si", 0.5022, 0.5115, 0.6087], ["Si", 0.6749, 0.8391, 0.6122], ["Si", 0.5064, 0.0062, 0.6083], ["Si", 0.6658, 0.3378, 0.6099], ["Si", 0.836, 0.6728, 0.6109], ["Si", 0.8319, 0.1667, 0.6115], ["C", 0.1667, 0.6723, 0.596], ["C", 0.3383, 0.0093, 0.596], ["C", 0.1668, 0.1729, 0.5959], ["C", 0.3335, 0.5074, 0.5962], ["C", 0.5076, 0.8398, 0.596], ["C", 0.5015, 0.3417, 0.5957], ["C", 0.6712, 0.6734, 0.5962], ["C", 0.8366, 0.0036, 0.5963], ["C", 0.6701, 0.1737, 0.5959], ["C", 0.8325, 0.5053, 0.5967], ["C", 0.0029, 0.8387, 0.5972], ["C", 0.9978, 0.3371, 0.5969], ["Si", 0.1664, 0.6674, 0.5543], ["Si", 0.3341, 0.0013, 0.5538], ["Si", 0.1661, 0.1675, 0.5537], ["Si", 0.333, 0.5013, 0.554], ["Si", 0.5018, 0.8342, 0.5541], ["Si", 0.5005, 0.3347, 0.5536], ["Si", 0.6676, 0.6681, 0.554], ["Si", 0.8334, 0.0003, 0.5542], ["Si", 0.6677, 0.1681, 0.5539], ["Si", 0.8332, 0.501, 0.5543], ["Si", 0.0002, 0.8337, 0.5543], ["Si", 0.9993, 0.3339, 0.5545], ["C", 0.1667, 0.5, 0.5401], ["C", 0.3333, 0.8333, 0.5401], ["C", 0.1667, 1.0, 0.5401], ["C", 0.3333, 0.3333, 0.5401], ["C", 0.5, 0.6667, 0.5401], ["C", 0.5, 0.1667, 0.5401], ["C", 0.6667, 0.5, 0.5401], ["C", 0.8333, 0.8333, 0.5401], ["C", 0.6667, 1.0, 0.5401], ["C", 0.8333, 0.3333, 0.5401], ["C", 0.0, 0.6667, 0.5401], ["C", 0.0, 0.1667, 0.5401], ["Si", 0.1667, 0.5, 0.4979], ["Si", 0.3333, 0.8333, 0.4979], ["Si", 0.1667, 1.0, 0.4979], ["Si", 0.3333, 0.3333, 0.4979], ["Si", 0.5, 0.6667, 0.4979], ["Si", 0.5, 0.1667, 0.4979], ["Si", 0.6667, 0.5, 0.4979], ["Si", 0.8333, 0.8333, 0.4979], ["Si", 0.6667, 1.0, 0.4979], ["Si", 0.8333, 0.3333, 0.4979], ["Si", 0.0, 0.6667, 0.4979], ["Si", 0.0, 0.1667, 0.4979], ["C", 0.1667, 0.6667, 0.4839], ["C", 0.3333, 0.0, 0.4839], ["C", 0.1667, 0.1667, 0.4839], ["C", 0.3333, 0.5, 0.4839], ["C", 0.5, 0.8333, 0.4839], ["C", 0.5, 0.3333, 0.4839], ["C", 0.6667, 0.6667, 0.4839], ["C", 0.8333, 0.0, 0.4839], ["C", 0.6667, 0.1667, 0.4839], ["C", 0.8333, 0.5, 0.4839], ["C", 0.0, 0.8333, 0.4839], ["C", 0.0, 0.3333, 0.4839], ["Si", 0.1667, 0.6667, 0.4419], ["Si", 0.3333, 0.0, 0.4419], ["Si", 0.1667, 0.1667, 0.4419], ["Si", 0.3333, 0.5, 0.4419], ["Si", 0.5, 0.8333, 0.4419], ["Si", 0.5, 0.3333, 0.4419], ["Si", 0.6667, 0.6667, 0.4419], ["Si", 0.8333, 0.0, 0.4419], ["Si", 0.6667, 0.1667, 0.4419], ["Si", 0.8333, 0.5, 0.4419], ["Si", 0.0, 0.8333, 0.4419], ["Si", 0.0, 0.3333, 0.4419], ["C", 1.0, 0.5, 0.428], ["C", 0.1667, 0.8333, 0.428], ["C", 0.0, 0.0, 0.428], ["C", 0.1667, 0.3333, 0.428], ["C", 0.3333, 0.6667, 0.428], ["C", 0.3333, 0.1667, 0.428], ["C", 0.5, 0.5, 0.428], ["C", 0.6667, 0.8333, 0.428], ["C", 0.5, 1.0, 0.428], ["C", 0.6667, 0.3333, 0.428], ["C", 0.8333, 0.6667, 0.428], ["C", 0.8333, 0.1667, 0.428], ["Si", 1.0, 0.5, 0.3858], ["Si", 0.1667, 0.8333, 0.3858], ["Si", 0.0, 0.0, 0.3858], ["Si", 0.1667, 0.3333, 0.3858], ["Si", 0.3333, 0.6667, 0.3858], ["Si", 0.3333, 0.1667, 0.3858], ["Si", 0.5, 0.5, 0.3858], ["Si", 0.6667, 0.8333, 0.3858], ["Si", 0.5, 1.0, 0.3858], ["Si", 0.6667, 0.3333, 0.3858], ["Si", 0.8333, 0.6667, 0.3858], ["Si", 0.8333, 0.1667, 0.3858], ["C", 0.1667, 0.6667, 0.3718], ["C", 0.3333, 0.0, 0.3718], ["C", 0.1667, 0.1667, 0.3718], ["C", 0.3333, 0.5, 0.3718], ["C", 0.5, 0.8333, 0.3718], ["C", 0.5, 0.3333, 0.3718], ["C", 0.6667, 0.6667, 0.3718], ["C", 0.8333, 0.0, 0.3718], ["C", 0.6667, 0.1667, 0.3718], ["C", 0.8333, 0.5, 0.3718], ["C", 0.0, 0.8333, 0.3718], ["C", 0.0, 0.3333, 0.3718], ["H", 0.1667, 0.6667, 0.348], ["H", 0.3333, 0.0, 0.348], ["H", 0.1667, 0.1667, 0.348], ["H", 0.3333, 0.5, 0.348], ["H", 0.5, 0.8333, 0.348], ["H", 0.5, 0.3333, 0.348], ["H", 0.6667, 0.6667, 0.348], ["H", 0.8333, 0.0, 0.348], ["H", 0.6667, 0.1667, 0.348], ["H", 0.8333, 0.5, 0.348], ["H", 0.0, 0.8333, 0.348], ["H", 0.0, 0.3333, 0.348], ["Si", 0.9976, 0.5018, 0.0012], ["Si", 0.1686, 0.8353, 0.0018], ["Si", 0.0013, 0.0058, 0.9989], ["Si", 0.1653, 0.3342, 0.9985], ["Si", 0.3296, 0.6642, 0.0002], ["Si", 0.3326, 0.1688, 0.0018], ["Si", 0.4975, 0.5014, 0.9983], ["Si", 0.6664, 0.8369, 0.9998], ["Si", 0.4982, 0.9986, 0.9999], ["Si", 0.6613, 0.3324, 0.999], ["Si", 0.8357, 0.6709, 0.0007], ["Si", 0.8316, 0.169, 0.9965], ["C", 0.1645, 0.6674, 0.0148], ["C", 0.3343, 0.0018, 0.0142], ["C", 0.1666, 0.1694, 0.0142], ["C", 0.3321, 0.499, 0.0139], ["C", 0.4983, 0.8332, 0.0139], ["C", 0.4983, 0.3359, 0.0139], ["C", 0.6667, 0.6685, 0.0127], ["C", 0.8332, 0.0034, 0.013], ["C", 0.6649, 0.1666, 0.0128], ["C", 0.8301, 0.5008, 0.0136], ["C", 0.0012, 0.837, 0.0138], ["C", 0.9977, 0.334, 0.0128], ["Si", 0.1663, 0.6663, 0.0565], ["Si", 0.3339, 0.0004, 0.0565], ["Si", 0.1666, 0.1677, 0.056], ["Si", 0.3331, 0.4993, 0.0557], ["Si", 0.5001, 0.8335, 0.056], ["Si", 0.4996, 0.3341, 0.056], ["Si", 0.6664, 0.6669, 0.0557], ["Si", 0.8334, 0.0012, 0.0554], ["Si", 0.6668, 0.1666, 0.0553], ["Si", 0.8325, 0.4998, 0.056], ["Si", 0.9999, 0.8341, 0.0561], ["Si", 0.9994, 0.3329, 0.0554], ["C", 0.1667, 0.5, 0.0699], ["C", 0.3333, 0.8333, 0.0699], ["C", 0.1667, 1.0, 0.0699], ["C", 0.3333, 0.3333, 0.0699], ["C", 0.5, 0.6667, 0.0699], ["C", 0.5, 0.1667, 0.0699], ["C", 0.6667, 0.5, 0.0699], ["C", 0.8333, 0.8333, 0.0699], ["C", 0.6667, 1.0, 0.0699], ["C", 0.8333, 0.3333, 0.0699], ["C", 0.0, 0.6667, 0.0699], ["C", 0.0, 0.1667, 0.0699], ["Si", 0.1667, 0.5, 0.1121], ["Si", 0.3333, 0.8333, 0.1121], ["Si", 0.1667, 1.0, 0.1121], ["Si", 0.3333, 0.3333, 0.1121], ["Si", 0.5, 0.6667, 0.1121], ["Si", 0.5, 0.1667, 0.1121], ["Si", 0.6667, 0.5, 0.1121], ["Si", 0.8333, 0.8333, 0.1121], ["Si", 0.6667, 1.0, 0.1121], ["Si", 0.8333, 0.3333, 0.1121], ["Si", 0.0, 0.6667, 0.1121], ["Si", 0.0, 0.1667, 0.1121], ["C", 0.1667, 0.6667, 0.1261], ["C", 0.3333, 0.0, 0.1261], ["C", 0.1667, 0.1667, 0.1261], ["C", 0.3333, 0.5, 0.1261], ["C", 0.5, 0.8333, 0.1261], ["C", 0.5, 0.3333, 0.1261], ["C", 0.6667, 0.6667, 0.1261], ["C", 0.8333, 0.0, 0.1261], ["C", 0.6667, 0.1667, 0.1261], ["C", 0.8333, 0.5, 0.1261], ["C", 0.0, 0.8333, 0.1261], ["C", 0.0, 0.3333, 0.1261], ["Si", 0.1667, 0.6667, 0.1682], ["Si", 0.3333, 0.0, 0.1682], ["Si", 0.1667, 0.1667, 0.1682], ["Si", 0.3333, 0.5, 0.1682], ["Si", 0.5, 0.8333, 0.1682], ["Si", 0.5, 0.3333, 0.1682], ["Si", 0.6667, 0.6667, 0.1682], ["Si", 0.8333, 0.0, 0.1682], ["Si", 0.6667, 0.1667, 0.1682], ["Si", 0.8333, 0.5, 0.1682], ["Si", 0.0, 0.8333, 0.1682], ["Si", 0.0, 0.3333, 0.1682], ["C", 1.0, 0.5, 0.182], ["C", 0.1667, 0.8333, 0.182], ["C", 0.0, 0.0, 0.182], ["C", 0.1667, 0.3333, 0.182], ["C", 0.3333, 0.6667, 0.182], ["C", 0.3333, 0.1667, 0.182], ["C", 0.5, 0.5, 0.182], ["C", 0.6667, 0.8333, 0.182], ["C", 0.5, 1.0, 0.182], ["C", 0.6667, 0.3333, 0.182], ["C", 0.8333, 0.6667, 0.182], ["C", 0.8333, 0.1667, 0.182], ["Si", 1.0, 0.5, 0.2242], ["Si", 0.1667, 0.8333, 0.2242], ["Si", 0.0, 0.0, 0.2242], ["Si", 0.1667, 0.3333, 0.2242], ["Si", 0.3333, 0.6667, 0.2242], ["Si", 0.3333, 0.1667, 0.2242], ["Si", 0.5, 0.5, 0.2242], ["Si", 0.6667, 0.8333, 0.2242], ["Si", 0.5, 1.0, 0.2242], ["Si", 0.6667, 0.3333, 0.2242], ["Si", 0.8333, 0.6667, 0.2242], ["Si", 0.8333, 0.1667, 0.2242], ["C", 0.1667, 0.6667, 0.2382], ["C", 0.3333, 0.0, 0.2382], ["C", 0.1667, 0.1667, 0.2382], ["C", 0.3333, 0.5, 0.2382], ["C", 0.5, 0.8333, 0.2382], ["C", 0.5, 0.3333, 0.2382], ["C", 0.6667, 0.6667, 0.2382], ["C", 0.8333, 0.0, 0.2382], ["C", 0.6667, 0.1667, 0.2382], ["C", 0.8333, 0.5, 0.2382], ["C", 0.0, 0.8333, 0.2382], ["C", 0.0, 0.3333, 0.2382], ["H", 0.1667, 0.6667, 0.262], ["H", 0.3333, 0.0, 0.262], ["H", 0.1667, 0.1667, 0.262], ["H", 0.3333, 0.5, 0.262], ["H", 0.5, 0.8333, 0.262], ["H", 0.5, 0.3333, 0.262], ["H", 0.6667, 0.6667, 0.262], ["H", 0.8333, 0.0, 0.262], ["H", 0.6667, 0.1667, 0.262], ["H", 0.8333, 0.5, 0.262], ["H", 0.0, 0.8333, 0.262], ["H", 0.0, 0.3333, 0.262], ["Al", 0.7604, 0.082, 0.88], ["Al", 0.1011, 0.8749, 0.8892], ["O", 0.4564, 0.9159, 0.7521], ["O", 0.3684, 0.5513, 0.6913], ["O", 0.9909, 0.6384, 0.8042], ["O", 0.7103, 0.1491, 0.6961], ["N", 0.7898, 0.3897, 0.761], ["Zr", 0.6286, 0.4219, 0.7388], ["O", 0.4891, 0.9873, 0.9623], ["O", 0.5061, 0.5201, 0.646], ["Al", 0.5754, 0.0083, 0.8277], ["Al", 0.0139, 0.6767, 0.9476], ["O", 0.1938, 0.8171, 0.864], ["O", 0.7946, 0.5177, 0.8506], ["O", 0.0758, 0.4491, 0.9124], ["N", 0.2036, 0.196, 0.7029], ["O", 0.064, 0.7068, 0.9107], ["O", 0.3164, 0.6485, 0.9648], ["N", 0.6502, 0.3395, 0.6493], ["Al", 0.2981, 0.247, 0.877], ["O", 0.4514, 0.4352, 0.7541], ["Al", 0.3632, 0.1526, 0.7142], ["O", 0.4665, 0.1244, 0.9165], ["O", 0.4795, 0.8404, 0.8096], ["O", 0.2622, 0.9562, 0.7999], ["O", 0.0847, 0.52, 0.8515], ["Al", 0.8982, 0.5796, 0.7693], ["O", 0.4911, 0.3412, 0.7002], ["O", 0.4667, 0.0584, 0.8494], ["Al", 0.5122, 0.8015, 0.7731], ["Al", 0.3431, 0.8791, 0.6682], ["O", 0.8405, 0.6763, 0.649], ["N", 0.987, 0.5074, 0.6491], ["O", 0.8075, 0.1365, 0.6468], ["O", 0.2969, 0.2815, 0.9161], ["O", 0.0233, 0.1595, 0.8131], ["Al", 0.748, 0.7537, 0.7844], ["O", 0.4926, 0.3155, 0.8785], ["N", 0.8265, 0.1723, 0.9578], ["O", 0.371, 0.6124, 0.9107], ["Al", 0.6622, 0.9982, 0.9446], ["O", 0.5874, 0.6698, 0.8581], ["O", 0.922, 0.8526, 0.8033], ["O", 0.1974, 0.8649, 0.6461], ["O", 0.22, 0.9882, 0.7317], ["Al", 0.4699, 0.6922, 0.8325], ["N", 0.6896, 0.8314, 0.6514], ["O", 0.7242, 0.2223, 0.8805], ["Al", 0.0786, 0.0229, 0.7198], ["O", 0.8376, 0.9746, 0.7004], ["O", 0.9942, 0.0322, 0.752], ["O", 0.5297, 0.8479, 0.6937], ["Al", 0.4962, 0.3644, 0.6621], ["O", 0.599, 0.1219, 0.7959], ["O", 0.417, 0.0653, 0.6873], ["Zr", 0.2714, 0.4165, 0.7252], ["N", 0.1619, 0.3326, 0.9594], ["Al", 0.5922, 0.1648, 0.6707], ["Al", 0.8725, 0.8529, 0.6704], ["Al", 0.8198, 0.0059, 0.7395], ["O", 0.6415, 0.3304, 0.9633], ["O", 0.757, 0.6203, 0.7632], ["Al", 0.4967, 0.6957, 0.6675], ["O", 0.1781, 0.9945, 0.9207], ["O", 0.0461, 0.7425, 0.7546], ["O", 0.0189, 0.0212, 0.9632], ["Al", 0.3889, 0.5207, 0.7797], ["Zr", 0.8661, 0.3281, 0.7213], ["N", 0.8601, 0.1769, 0.7573], ["Al", 0.3905, 0.7759, 0.7235], ["Zr", 0.127, 0.3769, 0.8282], ["O", 0.9055, 0.3446, 0.8144], ["O", 0.9365, 0.1058, 0.881], ["Zr", 0.7318, 0.6235, 0.8764], ["O", 0.3288, 0.1563, 0.964], ["N", 0.3796, 0.6419, 0.7508], ["Al", 0.3297, 0.0045, 0.9426], ["Al", 0.1647, 0.1861, 0.6635], ["O", 0.9949, 0.8528, 0.699], ["Al", 0.5338, 0.7504, 0.8923], ["Al", 0.4362, 0.0476, 0.7721], ["Al", 0.1683, 0.1508, 0.9421], ["O", 0.0139, 0.0146, 0.6477], ["N", 0.3459, 0.6998, 0.6473], ["Al", 0.783, 0.2491, 0.7851], ["O", 0.4032, 0.7442, 0.8648], ["N", 0.5001, 0.5104, 0.9591], ["Al", 0.0721, 0.8257, 0.7917], ["O", 0.3174, 0.5408, 0.8145], ["N", 0.7969, 0.4739, 0.7054], ["Zr", 0.9745, 0.0103, 0.8483], ["O", 0.2282, 0.3438, 0.859], ["O", 0.6665, 0.8411, 0.9629], ["N", 0.2335, 0.7501, 0.7002], ["O", 0.5148, 0.0083, 0.6453], ["Al", 0.2793, 0.9731, 0.8415], ["O", 0.1891, 0.3516, 0.7723], ["O", 0.7173, 0.9997, 0.8442], ["Al", 0.8286, 0.5065, 0.6659], ["Al", 0.9968, 0.3444, 0.9441], ["Zr", 0.1958, 0.627, 0.8883], ["Al", 0.6803, 0.6606, 0.9432], ["Al", 0.9295, 0.5043, 0.833], ["O", 0.6785, 0.74, 0.91], ["Al", 0.3272, 0.5109, 0.9443], ["O", 0.4774, 0.1938, 0.7475], ["O", 0.16, 0.3344, 0.6466], ["O", 0.8503, 0.6818, 0.9626], ["Al", 0.0253, 0.1854, 0.7743], ["Zr", 0.1617, 0.5489, 0.6758], ["O", 0.9936, 0.5097, 0.9637], ["Al", 0.1174, 0.8051, 0.7187], ["O", 0.5663, 0.6647, 0.7982], ["O", 0.6933, 0.5205, 0.9171], ["N", 0.1854, 0.0611, 0.8592], ["O", 0.6282, 0.95, 0.9062], ["Al", 0.5476, 0.182, 0.88], ["O", 0.6989, 0.8637, 0.7618], ["O", 0.333, 0.2108, 0.6456], ["N", 0.0808, 0.4093, 0.7116], ["Al", 0.712, 0.9955, 0.6758], ["O", 0.9232, 0.8189, 0.8732], ["O", 0.1751, 0.8324, 0.9645], ["Zr", 0.5155, 0.3377, 0.9305]]}, "structure_after_r2scan": {"lattice_angstrom": [[9.228, 5.328, 0.0], [-9.228, 5.328, 0.0], [0.0, 0.0, 44.923]], "sites_fractional": [["Si", 0.9979, 0.501, 0.6114], ["Si", 0.1721, 0.8372, 0.611], ["Si", 0.0015, 0.0014, 0.6095], ["Si", 0.1647, 0.3364, 0.6099], ["Si", 0.3344, 0.6731, 0.6101], ["Si", 0.3337, 0.1721, 0.6085], ["Si", 0.5011, 0.5062, 0.6088], ["Si", 0.673, 0.8339, 0.612], ["Si", 0.5051, 0.0014, 0.6085], ["Si", 0.6642, 0.3322, 0.6101], ["Si", 0.8344, 0.6676, 0.6109], ["Si", 0.8314, 0.1619, 0.6116], ["C", 0.1656, 0.6682, 0.5961], ["C", 0.3374, 0.0053, 0.5962], ["C", 0.1658, 0.1685, 0.5959], ["C", 0.3327, 0.5027, 0.5963], ["C", 0.5056, 0.8355, 0.596], ["C", 0.5004, 0.3372, 0.5957], ["C", 0.6697, 0.6687, 0.5962], ["C", 0.8356, 0.9995, 0.5962], ["C", 0.6691, 0.1691, 0.596], ["C", 0.8313, 0.5006, 0.5968], ["C", 0.0018, 0.8344, 0.5974], ["C", 0.9974, 0.333, 0.597], ["Si", 0.1662, 0.6667, 0.5544], ["Si", 0.334, 0.0008, 0.554], ["Si", 0.1659, 0.1667, 0.5537], ["Si", 0.3328, 0.5005, 0.5541], ["Si", 0.5015, 0.8336, 0.5541], ["Si", 0.5003, 0.334, 0.5537], ["Si", 0.6674, 0.6674, 0.5541], ["Si", 0.8333, 0.9996, 0.5542], ["Si", 0.6675, 0.1673, 0.554], ["Si", 0.8329, 0.5002, 0.5544], ["Si", 0.9999, 0.8329, 0.5545], ["Si", 0.9992, 0.3331, 0.5546], ["C", 0.1667, 0.5, 0.5401], ["C", 0.3333, 0.8333, 0.5401], ["C", 0.1667, 1.0, 0.5401], ["C", 0.3333, 0.3333, 0.5401], ["C", 0.5, 0.6667, 0.5401], ["C", 0.5, 0.1667, 0.5401], ["C", 0.6667, 0.5, 0.5401], ["C", 0.8333, 0.8333, 0.5401], ["C", 0.6667, 1.0, 0.5401], ["C", 0.8333, 0.3333, 0.5401], ["C", 0.0, 0.6667, 0.5401], ["C", 0.0, 0.1667, 0.5401], ["Si", 0.1667, 0.5, 0.4979], ["Si", 0.3333, 0.8333, 0.4979], ["Si", 0.1667, 1.0, 0.4979], ["Si", 0.3333, 0.3333, 0.4979], ["Si", 0.5, 0.6667, 0.4979], ["Si", 0.5, 0.1667, 0.4979], ["Si", 0.6667, 0.5, 0.4979], ["Si", 0.8333, 0.8333, 0.4979], ["Si", 0.6667, 1.0, 0.4979], ["Si", 0.8333, 0.3333, 0.4979], ["Si", 0.0, 0.6667, 0.4979], ["Si", 0.0, 0.1667, 0.4979], ["C", 0.1667, 0.6667, 0.4839], ["C", 0.3333, 0.0, 0.4839], ["C", 0.1667, 0.1667, 0.4839], ["C", 0.3333, 0.5, 0.4839], ["C", 0.5, 0.8333, 0.4839], ["C", 0.5, 0.3333, 0.4839], ["C", 0.6667, 0.6667, 0.4839], ["C", 0.8333, 0.0, 0.4839], ["C", 0.6667, 0.1667, 0.4839], ["C", 0.8333, 0.5, 0.4839], ["C", 0.0, 0.8333, 0.4839], ["C", 0.0, 0.3333, 0.4839], ["Si", 0.1667, 0.6667, 0.4419], ["Si", 0.3333, 0.0, 0.4419], ["Si", 0.1667, 0.1667, 0.4419], ["Si", 0.3333, 0.5, 0.4419], ["Si", 0.5, 0.8333, 0.4419], ["Si", 0.5, 0.3333, 0.4419], ["Si", 0.6667, 0.6667, 0.4419], ["Si", 0.8333, 0.0, 0.4419], ["Si", 0.6667, 0.1667, 0.4419], ["Si", 0.8333, 0.5, 0.4419], ["Si", 0.0, 0.8333, 0.4419], ["Si", 0.0, 0.3333, 0.4419], ["C", 1.0, 0.5, 0.428], ["C", 0.1667, 0.8333, 0.428], ["C", 0.0, 0.0, 0.428], ["C", 0.1667, 0.3333, 0.428], ["C", 0.3333, 0.6667, 0.428], ["C", 0.3333, 0.1667, 0.428], ["C", 0.5, 0.5, 0.428], ["C", 0.6667, 0.8333, 0.428], ["C", 0.5, 1.0, 0.428], ["C", 0.6667, 0.3333, 0.428], ["C", 0.8333, 0.6667, 0.428], ["C", 0.8333, 0.1667, 0.428], ["Si", 1.0, 0.5, 0.3858], ["Si", 0.1667, 0.8333, 0.3858], ["Si", 0.0, 0.0, 0.3858], ["Si", 0.1667, 0.3333, 0.3858], ["Si", 0.3333, 0.6667, 0.3858], ["Si", 0.3333, 0.1667, 0.3858], ["Si", 0.5, 0.5, 0.3858], ["Si", 0.6667, 0.8333, 0.3858], ["Si", 0.5, 1.0, 0.3858], ["Si", 0.6667, 0.3333, 0.3858], ["Si", 0.8333, 0.6667, 0.3858], ["Si", 0.8333, 0.1667, 0.3858], ["C", 0.1667, 0.6667, 0.3718], ["C", 0.3333, 0.0, 0.3718], ["C", 0.1667, 0.1667, 0.3718], ["C", 0.3333, 0.5, 0.3718], ["C", 0.5, 0.8333, 0.3718], ["C", 0.5, 0.3333, 0.3718], ["C", 0.6667, 0.6667, 0.3718], ["C", 0.8333, 0.0, 0.3718], ["C", 0.6667, 0.1667, 0.3718], ["C", 0.8333, 0.5, 0.3718], ["C", 0.0, 0.8333, 0.3718], ["C", 0.0, 0.3333, 0.3718], ["H", 0.1667, 0.6667, 0.348], ["H", 0.3333, 0.0, 0.348], ["H", 0.1667, 0.1667, 0.348], ["H", 0.3333, 0.5, 0.348], ["H", 0.5, 0.8333, 0.348], ["H", 0.5, 0.3333, 0.348], ["H", 0.6667, 0.6667, 0.348], ["H", 0.8333, 0.0, 0.348], ["H", 0.6667, 0.1667, 0.348], ["H", 0.8333, 0.5, 0.348], ["H", 0.0, 0.8333, 0.348], ["H", 0.0, 0.3333, 0.348], ["Si", 0.9975, 0.498, 0.0013], ["Si", 0.168, 0.8311, 0.0019], ["Si", 0.0007, 0.0016, 0.999], ["Si", 0.1652, 0.3305, 0.9985], ["Si", 0.3299, 0.6612, 0.0004], ["Si", 0.3319, 0.1642, 0.0017], ["Si", 0.4973, 0.4973, 0.9982], ["Si", 0.6661, 0.8336, 0.9998], ["Si", 0.4979, 0.995, 0.0001], ["Si", 0.6604, 0.3281, 0.9991], ["Si", 0.8353, 0.6671, 0.0006], ["Si", 0.8308, 0.1649, 0.9966], ["C", 0.1646, 0.664, 0.0149], ["C", 0.3337, 0.9982, 0.0143], ["C", 0.1664, 0.1659, 0.0142], ["C", 0.3322, 0.4961, 0.014], ["C", 0.498, 0.83, 0.0141], ["C", 0.4975, 0.332, 0.0139], ["C", 0.6666, 0.6653, 0.0126], ["C", 0.8331, 0.9999, 0.0132], ["C", 0.6646, 0.1636, 0.013], ["C", 0.8297, 0.4973, 0.0136], ["C", 0.0007, 0.8334, 0.0138], ["C", 0.9978, 0.3308, 0.0129], ["Si", 0.1662, 0.6658, 0.0565], ["Si", 0.3338, 0.9997, 0.0564], ["Si", 0.1666, 0.1671, 0.056], ["Si", 0.3331, 0.4986, 0.0557], ["Si", 0.5, 0.8329, 0.056], ["Si", 0.4992, 0.3334, 0.0559], ["Si", 0.6664, 0.6663, 0.0555], ["Si", 0.8334, 0.0005, 0.0553], ["Si", 0.6666, 0.1659, 0.0554], ["Si", 0.8323, 0.4992, 0.0559], ["Si", 0.9998, 0.8335, 0.056], ["Si", 0.9993, 0.3323, 0.0554], ["C", 0.1667, 0.5, 0.0699], ["C", 0.3333, 0.8333, 0.0699], ["C", 0.1667, 1.0, 0.0699], ["C", 0.3333, 0.3333, 0.0699], ["C", 0.5, 0.6667, 0.0699], ["C", 0.5, 0.1667, 0.0699], ["C", 0.6667, 0.5, 0.0699], ["C", 0.8333, 0.8333, 0.0699], ["C", 0.6667, 1.0, 0.0699], ["C", 0.8333, 0.3333, 0.0699], ["C", 0.0, 0.6667, 0.0699], ["C", 0.0, 0.1667, 0.0699], ["Si", 0.1667, 0.5, 0.1121], ["Si", 0.3333, 0.8333, 0.1121], ["Si", 0.1667, 1.0, 0.1121], ["Si", 0.3333, 0.3333, 0.1121], ["Si", 0.5, 0.6667, 0.1121], ["Si", 0.5, 0.1667, 0.1121], ["Si", 0.6667, 0.5, 0.1121], ["Si", 0.8333, 0.8333, 0.1121], ["Si", 0.6667, 1.0, 0.1121], ["Si", 0.8333, 0.3333, 0.1121], ["Si", 0.0, 0.6667, 0.1121], ["Si", 0.0, 0.1667, 0.1121], ["C", 0.1667, 0.6667, 0.1261], ["C", 0.3333, 0.0, 0.1261], ["C", 0.1667, 0.1667, 0.1261], ["C", 0.3333, 0.5, 0.1261], ["C", 0.5, 0.8333, 0.1261], ["C", 0.5, 0.3333, 0.1261], ["C", 0.6667, 0.6667, 0.1261], ["C", 0.8333, 0.0, 0.1261], ["C", 0.6667, 0.1667, 0.1261], ["C", 0.8333, 0.5, 0.1261], ["C", 0.0, 0.8333, 0.1261], ["C", 0.0, 0.3333, 0.1261], ["Si", 0.1667, 0.6667, 0.1682], ["Si", 0.3333, 0.0, 0.1682], ["Si", 0.1667, 0.1667, 0.1682], ["Si", 0.3333, 0.5, 0.1682], ["Si", 0.5, 0.8333, 0.1682], ["Si", 0.5, 0.3333, 0.1682], ["Si", 0.6667, 0.6667, 0.1682], ["Si", 0.8333, 0.0, 0.1682], ["Si", 0.6667, 0.1667, 0.1682], ["Si", 0.8333, 0.5, 0.1682], ["Si", 0.0, 0.8333, 0.1682], ["Si", 0.0, 0.3333, 0.1682], ["C", 1.0, 0.5, 0.182], ["C", 0.1667, 0.8333, 0.182], ["C", 0.0, 0.0, 0.182], ["C", 0.1667, 0.3333, 0.182], ["C", 0.3333, 0.6667, 0.182], ["C", 0.3333, 0.1667, 0.182], ["C", 0.5, 0.5, 0.182], ["C", 0.6667, 0.8333, 0.182], ["C", 0.5, 1.0, 0.182], ["C", 0.6667, 0.3333, 0.182], ["C", 0.8333, 0.6667, 0.182], ["C", 0.8333, 0.1667, 0.182], ["Si", 1.0, 0.5, 0.2242], ["Si", 0.1667, 0.8333, 0.2242], ["Si", 0.0, 0.0, 0.2242], ["Si", 0.1667, 0.3333, 0.2242], ["Si", 0.3333, 0.6667, 0.2242], ["Si", 0.3333, 0.1667, 0.2242], ["Si", 0.5, 0.5, 0.2242], ["Si", 0.6667, 0.8333, 0.2242], ["Si", 0.5, 1.0, 0.2242], ["Si", 0.6667, 0.3333, 0.2242], ["Si", 0.8333, 0.6667, 0.2242], ["Si", 0.8333, 0.1667, 0.2242], ["C", 0.1667, 0.6667, 0.2382], ["C", 0.3333, 0.0, 0.2382], ["C", 0.1667, 0.1667, 0.2382], ["C", 0.3333, 0.5, 0.2382], ["C", 0.5, 0.8333, 0.2382], ["C", 0.5, 0.3333, 0.2382], ["C", 0.6667, 0.6667, 0.2382], ["C", 0.8333, 0.0, 0.2382], ["C", 0.6667, 0.1667, 0.2382], ["C", 0.8333, 0.5, 0.2382], ["C", 0.0, 0.8333, 0.2382], ["C", 0.0, 0.3333, 0.2382], ["H", 0.1667, 0.6667, 0.262], ["H", 0.3333, 0.0, 0.262], ["H", 0.1667, 0.1667, 0.262], ["H", 0.3333, 0.5, 0.262], ["H", 0.5, 0.8333, 0.262], ["H", 0.5, 0.3333, 0.262], ["H", 0.6667, 0.6667, 0.262], ["H", 0.8333, 0.0, 0.262], ["H", 0.6667, 0.1667, 0.262], ["H", 0.8333, 0.5, 0.262], ["H", 0.0, 0.8333, 0.262], ["H", 0.0, 0.3333, 0.262], ["Al", 0.7575, 0.0672, 0.8798], ["Al", 0.1003, 0.8637, 0.8888], ["O", 0.4531, 0.8981, 0.7522], ["O", 0.3678, 0.5391, 0.6913], ["O", 0.9871, 0.6189, 0.8035], ["O", 0.7036, 0.1361, 0.6959], ["N", 0.7833, 0.3717, 0.7609], ["Zr", 0.6222, 0.4039, 0.7393], ["O", 0.4882, 0.9823, 0.9626], ["O", 0.5053, 0.5128, 0.6462], ["Al", 0.5707, 0.9908, 0.8276], ["Al", 0.0143, 0.6696, 0.9475], ["O", 0.1904, 0.8006, 0.8636], ["O", 0.7936, 0.503, 0.8505], ["O", 0.0729, 0.4398, 0.9124], ["N", 0.202, 0.1838, 0.7031], ["O", 0.0646, 0.6973, 0.9107], ["O", 0.3178, 0.6441, 0.965], ["N", 0.6473, 0.331, 0.6493], ["Al", 0.2948, 0.2311, 0.8765], ["O", 0.4434, 0.4128, 0.7551], ["Al", 0.358, 0.1375, 0.7144], ["O", 0.4633, 0.112, 0.9163], ["O", 0.477, 0.8238, 0.8092], ["O", 0.2584, 0.9373, 0.7996], ["O", 0.0823, 0.5035, 0.851], ["Al", 0.894, 0.5621, 0.7686], ["O", 0.4896, 0.326, 0.7002], ["O", 0.463, 0.0417, 0.8495], ["Al", 0.5106, 0.784, 0.7728], ["Al", 0.3406, 0.8662, 0.6683], ["O", 0.8375, 0.6681, 0.6491], ["N", 0.9849, 0.499, 0.6493], ["O", 0.8086, 0.1305, 0.6469], ["O", 0.2944, 0.2681, 0.9156], ["O", 0.0172, 0.1409, 0.8127], ["Al", 0.7468, 0.7386, 0.7838], ["O", 0.4898, 0.3011, 0.8779], ["N", 0.8263, 0.167, 0.958], ["O", 0.3689, 0.6027, 0.9108], ["Al", 0.6615, 0.9921, 0.9445], ["O", 0.5857, 0.6553, 0.8578], ["O", 0.9194, 0.8342, 0.8029], ["O", 0.1962, 0.856, 0.6464], ["O", 0.214, 0.9727, 0.7315], ["Al", 0.4683, 0.6772, 0.8324], ["N", 0.6872, 0.8242, 0.6511], ["O", 0.7211, 0.2072, 0.8802], ["Al", 0.0753, 0.0101, 0.7195], ["O", 0.8335, 0.9638, 0.6998], ["O", 0.9899, 0.0182, 0.7515], ["O", 0.525, 0.8351, 0.6938], ["Al", 0.4936, 0.3562, 0.6623], ["O", 0.5941, 0.1042, 0.7959], ["O", 0.4116, 0.0509, 0.6875], ["Zr", 0.2695, 0.4088, 0.7258], ["N", 0.1626, 0.3274, 0.9596], ["Al", 0.5861, 0.1558, 0.6712], ["Al", 0.8698, 0.8453, 0.6701], ["Al", 0.8156, 0.9918, 0.7389], ["O", 0.639, 0.3231, 0.9634], ["O", 0.7517, 0.602, 0.7629], ["Al", 0.4945, 0.6855, 0.6674], ["O", 0.1746, 0.9825, 0.9207], ["O", 0.0406, 0.7245, 0.7541], ["O", 0.0185, 0.0154, 0.9633], ["Al", 0.3874, 0.5045, 0.7801], ["Zr", 0.862, 0.3133, 0.7209], ["N", 0.8556, 0.1622, 0.7569], ["Al", 0.3861, 0.7602, 0.7234], ["Zr", 0.1237, 0.3601, 0.8272], ["O", 0.9001, 0.3258, 0.8141], ["O", 0.9326, 0.0885, 0.8808], ["Zr", 0.7299, 0.6092, 0.8759], ["O", 0.3266, 0.1482, 0.964], ["N", 0.3756, 0.6238, 0.7506], ["Al", 0.3264, 0.9944, 0.9426], ["Al", 0.1631, 0.1785, 0.6638], ["O", 0.9888, 0.8399, 0.6989], ["Al", 0.5325, 0.7385, 0.8922], ["Al", 0.4321, 0.0292, 0.772], ["Al", 0.1666, 0.1413, 0.9419], ["O", 0.0124, 0.0079, 0.6477], ["N", 0.344, 0.6909, 0.6476], ["Al", 0.7772, 0.2316, 0.7848], ["O", 0.4028, 0.7316, 0.8644], ["N", 0.4989, 0.5022, 0.959], ["Al", 0.0682, 0.8063, 0.7913], ["O", 0.3185, 0.523, 0.8151], ["N", 0.7962, 0.4602, 0.7057], ["Zr", 0.9724, 0.9957, 0.8481], ["O", 0.2193, 0.3221, 0.8584], ["O", 0.665, 0.8385, 0.9631], ["N", 0.2295, 0.7355, 0.7002], ["O", 0.5143, 0.0003, 0.6456], ["Al", 0.2763, 0.956, 0.8412], ["O", 0.1822, 0.3383, 0.7731], ["O", 0.7117, 0.982, 0.8444], ["Al", 0.8261, 0.4966, 0.6661], ["Al", 0.9962, 0.337, 0.9442], ["Zr", 0.193, 0.615, 0.8876], ["Al", 0.6793, 0.646, 0.9424], ["Al", 0.9262, 0.4862, 0.8326], ["O", 0.6769, 0.7274, 0.9098], ["Al", 0.3265, 0.5056, 0.9446], ["O", 0.472, 0.1755, 0.7476], ["O", 0.1592, 0.3281, 0.6469], ["O", 0.8492, 0.6739, 0.9624], ["Al", 0.02, 0.1701, 0.7739], ["Zr", 0.1585, 0.535, 0.6753], ["O", 0.9943, 0.5043, 0.9639], ["Al", 0.1113, 0.7902, 0.7182], ["O", 0.5649, 0.651, 0.7975], ["O", 0.6915, 0.5072, 0.9168], ["N", 0.1828, 0.0435, 0.8593], ["O", 0.6257, 0.938, 0.9064], ["Al", 0.5448, 0.1676, 0.8797], ["O", 0.6965, 0.8473, 0.761], ["O", 0.3311, 0.2042, 0.6456], ["N", 0.0787, 0.3982, 0.7116], ["Al", 0.7086, 0.9867, 0.6752], ["O", 0.921, 0.8044, 0.873], ["O", 0.1743, 0.8258, 0.9647], ["Zr", 0.5128, 0.3259, 0.9302]]}, "definitions": "The barrier for holes is the channel's valence edge less the insulator's, and that for electrons is the insulator's conduction edge less the channel's. By our own rule, the glass's valence edge passes over one filled level for every 20 anions, which in oxides usually puts it 0.2 to 0.7 eV under the highest, and with nitrogen can put it further. Its conduction edge passes over up to as many empty levels that are spread over fewer than ten atoms.", "run_times": ["r²SCAN and HSE06 on the channel's crystal (8 atoms): 8 s on 16 vCPUs (Intel Xeon).", "melt, quench and vibrations of the glass with PET-MAD, 6 runs (123 atoms): 2,378 to 3,156 s each on 4 vCPUs (AMD EPYC).", "r²SCAN relaxation of the glass in the DFT code, 6 runs (123 atoms): 131 to 449 s each on 16 vCPUs (Intel Xeon).", "levels of the glass in the DFT code, once with HSE06 and twice with dielectric-dependent PBE0, 6 runs (123 atoms): 229 to 323 s each on 16 vCPUs (Intel Xeon).", "melt and quench of the insulator on the channel with PET-MAD, 10 runs (292 atoms): 984 to 1,915 s each on 16 vCPUs (AMD EPYC, Intel Xeon).", "r²SCAN relaxation of the stack in the DFT code, 10 runs (388 atoms): 193 to 281 s each on 16 vCPUs (Intel Xeon)."]}